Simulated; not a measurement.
{"formula": "Ta3WRu2", "space_group": "P4/mmm", "property": "Mössbauer parameters", "of": {"nucleus": "99Ru"}, "method": {"name": "r²SCAN", "program": "dft", "known_error": "In our tests its isomer shifts missed 11 measured ones by 0.06 mm/s on average, of a range of 1.9."}, "notes": ["The parameters are for atoms at rest. Velocities are for the γ ray of 89.4 keV. The coupling is eQVzz, for the excited level's tabulated quadrupole moment Q of +231 mb (Stone, IAEA, INDC(NDS)-0833, 2021).", "The hyperfine field rests on the calculated magnetic order, leaves out its orbital and dipolar parts, which can be as large, and isn't given as a value. In our tests on two oxides, with parallel spins, it was 0.9 and 2.9 times the measured one.", "The isomer shift is against Ru metal, from the density at the nucleus by a straight line that is fitted to the measured shifts of 11 sites. Four of those are complex ions, which we calculated in salts of our own choice. We haven't compared this nucleus's calculated couplings with measured ones.", "Spin–orbit coupling is left out, which can move the gradients at and beside Ta and W. In our tests it moved some heavy elements' by next to nothing, and Bi's in Bi₂Se₃ by over half.", "The gradients are those of the magnetic state, whose order, uneven filling of the orbitals or slight distortion can give a site a gradient or an asymmetry that the structure's symmetry forbids."], "caution": "The crystal's structure or ground state is in some doubt; see the notes after the results.", "values": {"sites": {"Ru": {"isomer_shift_mm_per_s": -0.05, "quadrupole_coupling_mm_per_s": -0.39, "Vzz_1e21_V_per_m2": -5.07, "asymmetry": 0, "Vzz_axis": "along c", "contact_hyperfine_field_T": null}}}, "structure": {"cell": {"a": 3.19, "c": 9.497}, "sites": [["Ta", "1a", 0, 0, 0], ["Ta", "2g", 0, 0, 0.3353], ["W", "1d", 0.5, 0.5, 0.5], ["Ru", "2h", 0.5, 0.5, 0.1606]], "relaxed_in": "r²SCAN", "starting_structure": "a calculated one from the Alexandria database"}, "ground_state": {"method": "r²SCAN", "program": "dft", "energy_above_hull_meV_per_atom": 27, "magnetic_order": "ferromagnetic", "kind_of_order_is_decided_in_this_method": false}, "notes_on_the_results": {"notes": ["At Ru the calculation gives a contact hyperfine field of +1.1 T, counted as positive along the crystal's net spin moment.", "By Löwdin's projections, Ru's d orbitals hold 7.34 electrons, and dxy + dx²−y² − (dxz + dyz)/2 − dz² is +0.02, with z along the axis of Vzz. These counts move charge from anions to cations, so they compare only between sites with like neighbours, and to about 0.03 electron. A positive imbalance makes Vzz more positive, but uneven p orbitals, which aren't counted, often outweigh it.", "The remaining notes are on the crystal's structure and ground state.", "Another structure of this formula, one built by analogy with a form of Ta₃Nb₂W, in space group Imma, lies 18 meV per atom below the crystal.", "The magnetic order is undecided, since the lowest states are too close to rank with confidence. DFT often gives a metal weak moments that the real one lacks, so this one's may not be real."]}, "run_times": {"this_property": ["r²SCAN single point with electric field gradients, 2 runs (6 atoms, spin-polarised): 17 s (1,960 k-points) and 70 s (3,888 k-points) on 16 vCPUs.", "r²SCAN single point (6 atoms, 968 k-points, spin-polarised): 38 s on 4 vCPUs (Intel Xeon).", "Together these used 26 vCPU-minutes."]}}